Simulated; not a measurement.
{"formula": "LaCoC2", "space_group": "Cc", "property": "plasma frequency and Fermi velocity", "method": {"name": "r²SCAN", "program": "The DFT code and BoltzTraP2 26.3.1", "known_error": "In our tests on 28 metals, its plasma frequencies missed the measured ones by 13% in the median and were mostly too high, most of all in the magnets Fe and FeSn, at 1.7 and 2.6 times the measured."}, "notes": ["BoltzTraP2 interpolated the bands from 1357 irreducible k-points. The sums over the Fermi surface are at 300 K, without spin–orbit coupling. The plasma frequency is Drude's, unscreened. All electrons are taken to have one mean free path λ, which isn't calculated. Correlations that make electrons heavier are left out."], "caution": "Some of these results are doubtful; see the notes after them.", "structure": {"cell": {"a": 5.464, "b": 5.465, "c": 7.403, "beta": 102.31}, "sites": [["La", "4a", 0, 0.075, 0], ["Co", "4a", 0.0582, 0.4271, 0.6934], ["C", "4a", 0.332, 0.1774, 0.7717], ["C", "4a", 0.4835, 0.0766, 0.9238]], "relaxed_in": "r²SCAN", "starting_structure": "a calculated one from the Materials Project"}, "values": {"plasma_frequency_eV": 0.41, "rms_fermi_velocity_1e5_m_per_s": 1.22, "resistivity_times_mean_free_path_1e-16_ohm_m2": 378, "lowest_plasma_frequency_eV": 0.29, "highest_plasma_frequency_eV": 0.51, "resistivity_times_mean_free_path_along_best_axis_1e-16_ohm_m2": 256, "resistivity_times_mean_free_path_along_worst_axis_1e-16_ohm_m2": 728}, "ground_state": {"method": "r²SCAN", "program": "dft", "energy_above_hull_meV_per_atom": 0, "magnetic_order": "none"}, "notes_on_the_results": {"notes": ["The plasma frequency is 0.51 eV at 9° from a, 0.42 along b and 0.29 at 9° from the normal to the ab plane, with a root mean square of 0.41.", "The resistivity times λ is 256 × 10⁻¹⁶ Ω m² at 8° from a, 377 along b and 728 at 8° from the normal to the ab plane, with a harmonic mean of 378.", "In this method it has few carriers, whose number rests on a slight overlap of the bands, so these figures are only rough.", "The remaining notes are on the crystal's structure and ground state.", "The ground state's bands, in r²SCAN, touch or overlap only slightly, and that functional can close a real gap."]}, "run_times": {"this_property": ["r²SCAN single point with band energies, 5 runs (8 atoms, 400 k-points): from 12 s (bands at 199 k-points) to 30 s (bands at 1,357 k-points) on 16 vCPUs (AMD EPYC), summing to 83 s.", "BoltzTraP2, band interpolation and Boltzmann transport, 3 runs (8 atoms, 3 bands): from 3 s (199 irreducible k-points) to 12 s (1,357 irreducible k-points) on 4 vCPUs (AMD EPYC), summing to 20 s.", "Together these used 23 vCPU-minutes."]}}